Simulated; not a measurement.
{"formula": "HfZrSb", "space_group": "I4/mmm", "property": "Mössbauer parameters", "of": {"nucleus": "121Sb"}, "method": {"name": "r²SCAN", "program": "dft", "known_error": "In our tests its isomer shifts missed 16 measured ones by 0.5 mm/s on average, and its quadrupole couplings missed 83 measured ones of various elements, three of them Sb's, by 10% in the median."}, "notes": ["The parameters are for atoms at rest. Velocities are for the γ ray of 37.13 keV. The coupling is eQVzz, for the ground level's tabulated quadrupole moment Q of −543 mb (Stone, IAEA, INDC(NDS)-0833, 2021).", "The isomer shift is against InSb, from the density at the nucleus by a straight line that is fitted to the measured shifts of 16 sites. In our tests that line put InSb itself at +0.47 mm/s, and not at zero. How well it ranks similar crystals hasn't been tested.", "Spin–orbit coupling is left out, which can move the gradients at and beside Hf and Sb. In our tests it moved some heavy elements' by next to nothing, and Bi's in Bi₂Se₃ by over half."], "structure": {"cell": {"a": 4.136, "c": 15.623}, "sites": [["Hf", "4e", 0, 0, 0.1741], ["Zr", "4c", 0, 0.5, 0], ["Sb", "4e", 0, 0, 0.359]], "relaxed_in": "r²SCAN", "starting_structure": "a calculated one from the Alexandria database"}, "values": {"sites": {"Sb": {"isomer_shift_mm_per_s": 2.64, "quadrupole_coupling_mm_per_s": 1.3, "Vzz_1e21_V_per_m2": -2.97, "asymmetry": 0, "Vzz_axis": "along c (towards a neighbouring Hf)"}}}, "ground_state": {"method": "r²SCAN", "program": "dft", "energy_above_hull_meV_per_atom": 61, "magnetic_order": "none"}, "notes_on_the_results": {"notes": ["By Löwdin's projections, Sb's valence shell holds 1.43 s and 3.74 p electrons, of which the p orbital along the axis of Vzz holds 1.26 electrons, and the two across it 1.24 each on average. These counts move charge from anions to cations, so they compare only between sites with like neighbours, and to about 0.03 electron. In our tests an imbalance of under 0.2 electron followed the gradient poorly. In a few test crystals an s electron was worth about −19 mm/s of shift, and a p electron +1.", "The remaining notes are on the crystal's structure and ground state.", "Another structure of this formula, one from Alexandria in space group Pnma, lies 57 meV per atom below the crystal."]}, "run_times": {"this_property": ["r²SCAN single point with electric field gradients (6 atoms, 3,087 k-points): 16 s on 16 vCPUs (Intel Xeon).", "r²SCAN single point with electric field gradients (6 atoms, 1,600 k-points): 33 s on 4 vCPUs (Intel Xeon).", "r²SCAN single point (6 atoms, 800 k-points): 51 s on 4 vCPUs (Intel Xeon).", "Together these used 9.9 vCPU-minutes."]}}